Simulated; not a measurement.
{"formula": "KSrPSe4", "space_group": "P2_1/m", "property": "orbital make-up of the electronic states", "method": {"name": "r²SCAN+rVV10, with Löwdin's projections of the states", "program": "our DFT code", "known_error": "In our tests on 61 crystals, our DFT code and VASP agreed within 0.05 eV on a centre and 1 point on a share nine times in ten, but another choice of orbitals often changes a share by 10 to 60% of itself, and typically moves a centre by 0.1 eV, or by 0.3 for an early metal's d and 0.7 for a metal's p."}, "notes": ["Our DFT code projects the states on free atoms' orbitals, made orthogonal by Löwdin's method, and our own script averages over energy, so counts and shares are approximate.", "A shell's centre is the mean energy of the middle 80% of its filled states, over all its element's atoms, and its marks are the means around their 10% and 90% points. Its count includes its share of the bonds, so a formally empty shell has one too.", "Energies are from the valence-band top, and states are counted down to −17 eV. A shell may have gaps between its marks, so its centre is a mean and needn't be a level. Weight in a distant band can pull a mark far out, and the centre too.", "The shares of the highest filled and the lowest empty state are means over any states that are degenerate with them. Those within 0.3 eV can differ, since a flatter band nearby can outweigh that state.", "The empty d shell of Sr is projected on for the shares, and not for the counts.", "The d shell of Sr is wide enough to take in part of the neighbours' states, so its weight in the filled states can be too high.", "These states are calculated without spin–orbit coupling, which would split Se 4p.", "The remaining notes are on the crystal's structure and ground state.", "The gap in r²SCAN+rVV10 is typically 20 to 30% too narrow, by our tests."], "caution": "Some of these results are doubtful; see the notes after them.", "structure": {"cell": {"a": 6.904, "b": 6.951, "c": 8.912, "beta": 107.52}, "sites": [["K", "2e", 0.276, 0.25, 0.0695], ["Sr", "2e", 0.2318, 0.25, 0.5501], ["P", "2e", 0.7991, 0.25, 0.6983], ["Se", "2e", 0.6023, 0.25, 0.8514], ["Se", "2e", 0.6282, 0.25, 0.4443], ["Se", "4f", 0.0023, -0.0018, 0.7466]], "relaxed_in": "r²SCAN+rVV10", "starting_structure": "a calculated one, made by putting other elements into a structure from the Materials Project or the Crystallography Open Database and relaxing it with the learned potential PET-OMat"}, "values": {"filled_shells": {"K 3p": {"electrons_per_atom": 6.0, "centre_eV": -13.39, "lower_mark_eV": -13.5, "upper_mark_eV": -13.2}, "P 3p": {"electrons_per_atom": 3.0, "centre_eV": null, "lower_mark_eV": null, "upper_mark_eV": -4.2}, "Se 4p": {"electrons_per_atom": 4.8, "centre_eV": -1.84, "lower_mark_eV": -5.1, "upper_mark_eV": -0.4}}, "shares_within_0.3_eV_of_the_valence_band_top_percent": {"Se 4p": 95, "Sr 4d": 3, "the rest": 2}, "shares_within_0.3_eV_of_the_conduction_band_bottom_percent": {"Se 4p": 51, "Sr 4d": 6, "P 3p": 1, "the rest": 42}, "shares_of_the_highest_filled_state_percent": {"Se 4p": 96, "Sr 4d": 2, "the rest": 2}, "shares_of_the_lowest_empty_state_percent": {"Se 4p": 51, "Sr 4d": 6, "the rest": 43}}, "ground_state": {"method": "r²SCAN+rVV10", "program": "our DFT code", "energy_above_hull_meV_per_atom": 0, "magnetic_order": "none"}, "notes_on_the_results": {"notes": ["Part of P 3p lies far down, among the s bands, which pull its lower mark down to −12.5 eV, and can pull its centre too, which comes out at −6.50 eV, so neither is given as a value.", "The highest energy at which K 3p holds most of the states is −13.28 eV, and the next band begins 0.65 eV above that.", "The rest of the states lies in shells that aren't named, such as most elements' outer s, or in no orbital, as between the atoms. At the conduction-band bottom it is so large that the named shells are a poor description. Most metals' empty p shells aren't projected on, so their neighbours' counts and shares take in part of that weight."]}, "run_times": {"this_property": ["Our DFT code, r²SCAN+rVV10 single point with density of states, 2 runs (14 atoms, 48 k-points, 504-point k-mesh for the density of states): 56 to 70 s each on 16 vCPUs (Intel Xeon).", "Of these, the runs added for the analysis of the shells (methods run: r²SCAN+rVV10) used 15 vCPU-minutes.", "Of these, the runs added for the analysis of the band edges (methods run: r²SCAN+rVV10) used 19 vCPU-minutes.", "A calculation may also rest on runs that weren't added for it."]}}